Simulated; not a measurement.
{"formula": "SrPt4Tl", "space_group": "F-43m", "property": "electric field gradients and quadrupole couplings", "method": {"name": "r²SCAN", "program": "dft", "known_error": "These runs use's own PAW data, which differ from the ground state's."}, "notes": ["The gradients are for atoms at rest. Vzz is the tensor's principal value of largest size.", "Spin–orbit coupling is left out, which can move the gradients at and beside Pt and Tl. In our tests it moved some heavy elements' by next to nothing, and Bi's in Bi₂Se₃ by over half.", "We haven't compared a gradient at Pt with measurement, so the known error doesn't cover it."], "structure": {"cell": {"a": 7.729}, "sites": [["Sr", "4a", 0, 0, 0], ["Pt", "16e", 0.6245, 0.6245, 0.6245], ["Tl", "4c", 0.25, 0.25, 0.25]], "relaxed_in": "r²SCAN", "starting_structure": "a calculated one from the Alexandria database"}, "values": {"sites": {"Sr": {"Vzz_1e21_V_per_m2": 0.0}, "Pt": {"Vzz_1e21_V_per_m2": -26.4, "asymmetry": 0.0, "Vzz_axis": "along ⟨111⟩"}, "Tl": {"Vzz_1e21_V_per_m2": 0.0}}}, "ground_state": {"method": "r²SCAN", "program": "dft", "energy_above_hull_meV_per_atom": 0, "magnetic_order": "none"}, "notes_on_the_results": {"notes": ["Among the atoms of Pt, Vzz lies along 4 different directions.", "By Löwdin's projections in the DFT code, Pt's d orbitals hold 9.01 electrons, and dxy + dx²−y² − (dxz + dyz)/2 − dz² is +0.20, with z along the axis of Vzz. These counts move charge from anions to cations, so they compare only between sites with like neighbours, and to about 0.03 electron. A positive imbalance makes Vzz more positive, but uneven p orbitals, which aren't counted, often outweigh it.", "The gradient at Pt is what is left of large parts that cancel."]}, "run_times": {"this_property": ["r²SCAN single point with electric field gradients (6 atoms, 15×15×15 k-mesh): 36 s on 4 vCPUs (Intel Xeon).", "r²SCAN single point with electric field gradients on a coarser k-mesh as a check (6 atoms, 12×12×12 k-mesh): 38 s on 4 vCPUs (Intel Xeon).", "r²SCAN single point (6 atoms, 9×9×9 k-mesh): 6 s on 4 vCPUs (AMD EPYC).", "Together these used 5.3 vCPU-minutes."]}}